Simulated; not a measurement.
{"material": "amorphous SiO₂/largely crystalline HfO₂ with an oxide layer of 75% Rb and 25% Ge", "family": "dipole layers between amorphous silica and largely crystalline hafnia", "design": {"dopant": "Rb", "codopant": "Ge", "share": 25}, "added_cations_1e14_per_cm2": {"Ge": 1.81, "Rb": 5.44}, "method": "Learned potentials made this structure. NEP89 quenched the two films, and PET-MAD relaxed them, and then, with every mass set to 25 u, melted the middle of the stack at 5000 K, held it at 3200 K for 4.5 ps, cooled it to 1400 K in 9 ps and then to 100 K, and relaxed it. r²SCAN at 500 eV (PAW, Γ point, dipole correction) then relaxed it for up to 12 steps, towards 0.12 eV/Å. Atoms tagged 0 stayed where the potentials put them, and those tagged 2 moved as one body. The undoped stacks' and crystalline oxides' values were calculated beforehand in the DFT code, with the same PAW files. A threshold shift is the vacuum step of a blank, which is the same stack with a layer of HfO₂, less this stack's.", "check_against_measurements": "This method missed its check: for six elements, differences between mean shifts were 0.32 V off, where 0.25 was allowed and predicting no change gives 0.44. That supports a large change's direction, and not its size. The other quantities are unchecked. No measured shift was compared for Ge. No measured shift was compared for Rb.", "limits": "There is no silicon channel, gate metal or fixed charge, and the layer was put at the interface by hand. The potentials have no explicit long-range electrostatics. PET-MAD's energies favour large dipoles more than r²SCAN's do, so it probably exaggerates differences between layers. The slab's free faces can set its gap. The melt's height is fixed by an assumed volume for each oxide, which the added thickness mostly repeats.", "note": "This is one small glass. Its step scatters from glass to glass by 0.6 to 1.2 V, depending on the layer, so only the mean of many is a prediction. A state's shares are as the DFT code divides it among the atoms, and another division would give other shares.", "zero_of_the_shifts": "The blank only adds HfO₂ to HfO₂, which should shift nothing, yet its vacuum step lies 0.26 ± 0.05 V from that of the stack with no layer, for an unknown cause. So the zero of these shifts is unsure by about that much, and those from the blank were mostly more negative than the measured ones.", "threshold_shift_of_all_cells_V": {"mean": -1.638, "standard_error": 0.102, "cells": 123, "mean_from_the_stack_with_no_layer": -1.373}, "r2SCAN": {"vacuum_step_hafnia_less_silica_eV": -0.947, "slab_gap_eV": 3.762, "highest_filled_state_shares": {"O": 0.93, "Si": 0.05, "Hf": 0.0, "Rb": 0.02, "Ge": 0.0}, "lowest_empty_state_shares": {"O": 0.38, "Si": 0.0, "Hf": 0.62, "Rb": 0.0, "Ge": 0.0}, "threshold_shift_V": -0.404, "largest_force_left_eV_per_angstrom": 0.113, "dopants": {"Ge": {"effective_coordination_number": 3.89, "oxygen_bond_angstrom": 1.759, "share_of_its_oxygens_on_Si": 0.0, "share_of_its_oxygens_on_Hf": 1.0}, "Rb": {"effective_coordination_number": 5.49, "oxygen_bond_angstrom": 2.973, "share_of_its_oxygens_on_Si": 0.46, "share_of_its_oxygens_on_Hf": 0.61}}, "Si_O_Si_bridges": 46, "oxygens_on_one_Si": 4, "O_O_bonds": 0}, "structure_from_the_learned_potentials": {"cell_angstrom": [10.5, 10.5, 29.0], "elements": "O O O O Si O O Si O Si O Si O O O O O Si Si O O Si Si Si O Si O O O Si O O O Si Si O O O Si O Si O O Si O Si O O Si O O O O O Si O O O O O O Si O Si Si O O O Si O O Si O O Hf O O O O O Hf O Hf Hf O O O Hf Hf O Hf Hf O O Hf Hf O O O O O O O O O Hf O O Hf Hf O O O O O O O Hf O O O Hf Hf Hf O Hf Hf O O O Hf O O O Hf O O O Hf O Hf O Hf O Rb O Rb Rb Ge O Ge Rb O Rb Rb O O O O", "tags": "111010101100111010101010011111110101000001110000000000011001110011110001112212122212112122222111111122121221212212112121112111222212211221112122111111111111111", "positions_angstrom": [[1.818, 6.638, 12.866], [7.572, 8.272, 9.563], [9.752, 2.685, 11.922], [5.884, 2.443, 5.484], [0.576, 1.954, 11.43], [0.564, 1.267, 5.399], [7.226, 2.216, 12.355], [8.22, 1.629, 8.284], [8.904, 6.084, 9.334], [4.234, 5.025, 10.216], [4.979, 0.571, 7.25], [3.121, 4.092, 7.667], [6.146, 8.852, 11.928], [0.405, 9.395, 9.618], [0.264, 8.308, 11.971], [8.508, 2.124, 5.245], [4.314, 2.159, 11.904], [9.2, 8.319, 5.862], [1.458, 8.274, 9.032], [8.0, 7.351, 5.256], [5.611, 0.996, 9.807], [5.835, 0.018, 8.503], [7.479, 8.466, 11.198], [1.862, 1.843, 8.762], [3.276, 1.653, 5.616], [4.361, 7.816, 9.036], [8.364, 2.052, 9.821], [3.154, 4.944, 9.029], [10.223, 5.639, 11.597], [0.852, 6.813, 11.612], [7.971, 4.382, 11.11], [1.238, 6.952, 9.993], [7.012, 6.582, 7.533], [8.754, 5.759, 10.922], [3.934, 6.487, 6.154], [3.007, 8.611, 9.49], [9.583, 1.3, 7.481], [5.411, 6.386, 5.46], [4.66, 1.943, 6.434], [0.157, 7.94, 5.212], [6.974, 6.236, 5.931], [0.495, 0.366, 11.852], [3.216, 1.885, 9.638], [8.21, 2.766, 11.295], [1.915, 0.639, 7.67], [9.534, 1.0, 5.878], [1.792, 3.168, 7.799], [2.84, 7.321, 5.295], [8.152, 7.243, 8.493], [7.395, 0.229, 8.096], [2.162, 9.77, 5.409], [4.149, 7.168, 7.596], [7.429, 4.682, 5.613], [3.195, 5.057, 6.379], [1.643, 8.293, 5.792], [5.219, 3.723, 10.017], [4.768, 6.588, 10.105], [9.048, 9.944, 5.61], [7.467, 2.858, 7.526], [8.678, 9.634, 11.36], [3.585, 4.71, 11.681], [4.672, 2.193, 10.306], [4.41, 3.12, 7.523], [1.981, 0.748, 6.024], [3.273, 3.297, 12.501], [0.666, 1.909, 9.817], [5.387, 9.03, 8.846], [3.464, 3.498, 14.058], [7.337, 3.072, 5.918], [9.196, 7.953, 7.464], [1.437, 8.235, 7.389], [10.272, 9.576, 11.126], [2.543, 8.838, 17.771], [6.603, 1.438, 16.414], [2.399, 0.482, 23.36], [0.646, 6.881, 23.784], [5.418, 9.011, 17.686], [2.402, 9.729, 21.776], [7.69, 3.246, 20.109], [5.9, 9.736, 21.772], [9.398, 0.483, 23.358], [5.899, 7.209, 21.973], [0.45, 2.092, 17.74], [5.899, 0.486, 23.356], [8.081, 5.826, 19.523], [1.106, 2.192, 15.875], [5.899, 1.959, 21.966], [4.996, 0.604, 17.28], [7.65, 8.323, 22.256], [7.65, 4.44, 23.729], [5.899, 5.735, 23.361], [0.651, 3.068, 22.258], [4.15, 4.44, 23.732], [9.342, 3.46, 17.938], [7.735, 2.006, 17.946], [0.704, 6.988, 14.788], [4.159, 0.479, 19.128], [7.459, 8.458, 20.148], [1.821, 3.767, 17.848], [0.654, 3.236, 20.139], [0.649, 4.438, 23.729], [9.4, 7.204, 21.963], [9.316, 0.967, 17.38], [7.652, 6.883, 23.783], [6.676, 0.673, 18.901], [7.65, 3.073, 22.255], [2.399, 7.201, 21.97], [2.749, 6.374, 18.785], [4.148, 8.321, 22.26], [9.42, 4.41, 19.694], [7.65, 9.691, 23.731], [0.648, 9.688, 23.726], [4.002, 2.42, 16.952], [2.399, 1.952, 21.968], [1.501, 9.006, 14.841], [4.124, 8.493, 20.111], [4.147, 6.881, 23.788], [6.386, 4.933, 19.739], [9.4, 1.954, 21.968], [6.368, 3.764, 17.981], [4.2, 3.998, 19.514], [2.147, 4.575, 19.606], [4.149, 3.072, 22.258], [4.231, 7.268, 17.72], [3.851, 10.464, 15.737], [2.512, 9.977, 19.672], [2.399, 5.732, 23.361], [5.899, 4.487, 21.774], [4.148, 1.632, 23.784], [4.15, 9.69, 23.733], [2.403, 3.73, 15.789], [7.648, 1.633, 23.781], [9.397, 9.732, 21.773], [1.801, 2.698, 12.153], [5.928, 9.48, 19.698], [9.4, 4.481, 21.772], [0.649, 1.63, 23.787], [0.887, 8.647, 20.028], [1.029, 7.387, 18.544], [3.768, 7.609, 15.764], [9.399, 5.734, 23.355], [5.676, 6.32, 18.552], [0.65, 8.318, 22.255], [2.401, 4.48, 21.776], [9.773, 0.138, 14.667], [1.384, 0.802, 18.847], [9.108, 4.158, 14.33], [3.185, 9.411, 12.301], [2.818, 9.09, 15.936], [0.27, 7.424, 16.794], [4.634, 3.835, 17.729], [5.41, 6.404, 13.413], [1.178, 5.096, 15.25], [8.057, 7.689, 17.314], [5.936, 0.559, 13.695], [7.949, 6.949, 11.684], [3.994, 5.095, 16.712], [0.43, 5.769, 19.552], [9.411, 6.922, 14.408]]}, "structure_after_r2SCAN": {"cell_angstrom": [10.5, 10.5, 29.0], "elements": "O O O O Si O O Si O Si O Si O O O O O Si Si O O Si Si Si O Si O O O Si O O O Si Si O O O Si O Si O O Si O Si O O Si O O O O O Si O O O O O O Si O Si Si O O O Si O O Si O O Hf O O O O O Hf O Hf Hf O O O Hf Hf O Hf Hf O O Hf Hf O O O O O O O O O Hf O O Hf Hf O O O O O O O Hf O O O Hf Hf Hf O Hf Hf O O O Hf O O O Hf O O O Hf O Hf O Hf O Rb O Rb Rb Ge O Ge Rb O Rb Rb O O O O", "tags": "111010101100111010101010011111110101000001110000000000011001110011110001112212122212112122222111111122121221212212112121112111222212211221112122111111111111111", "positions_angstrom": [[2.008, 6.54, 12.775], [7.598, 8.268, 9.577], [9.791, 2.65, 11.935], [5.884, 2.443, 5.484], [0.641, 1.937, 11.484], [0.564, 1.267, 5.399], [7.211, 2.295, 12.295], [8.22, 1.629, 8.284], [8.952, 6.107, 9.318], [4.27, 5.002, 10.198], [4.979, 0.571, 7.25], [3.121, 4.092, 7.667], [6.233, 8.816, 11.939], [0.461, 9.397, 9.639], [0.417, 8.289, 12.001], [8.508, 2.124, 5.245], [4.343, 2.055, 11.83], [9.2, 8.319, 5.862], [1.498, 8.278, 9.028], [8.0, 7.351, 5.256], [5.64, 0.977, 9.8], [5.835, 0.018, 8.503], [7.567, 8.447, 11.21], [1.862, 1.843, 8.762], [3.276, 1.653, 5.616], [4.388, 7.808, 9.034], [8.406, 2.049, 9.814], [3.171, 4.934, 9.03], [10.332, 5.624, 11.563], [0.965, 6.788, 11.597], [8.067, 4.395, 11.062], [1.293, 6.948, 9.967], [7.012, 6.582, 7.533], [8.861, 5.761, 10.906], [3.934, 6.487, 6.154], [3.045, 8.625, 9.478], [9.583, 1.3, 7.481], [5.411, 6.386, 5.46], [4.66, 1.943, 6.434], [0.157, 7.94, 5.212], [6.974, 6.236, 5.931], [0.581, 0.346, 11.896], [3.248, 1.886, 9.584], [8.262, 2.785, 11.279], [1.915, 0.639, 7.67], [9.534, 1.0, 5.878], [1.792, 3.168, 7.799], [2.84, 7.321, 5.295], [8.152, 7.243, 8.493], [7.395, 0.229, 8.096], [2.162, 9.77, 5.409], [4.149, 7.168, 7.596], [7.429, 4.682, 5.613], [3.195, 5.057, 6.379], [1.643, 8.293, 5.792], [5.26, 3.708, 9.973], [4.795, 6.572, 10.091], [9.048, 9.944, 5.61], [7.467, 2.858, 7.526], [8.782, 9.589, 11.391], [3.638, 4.634, 11.654], [4.7, 2.182, 10.253], [4.41, 3.12, 7.523], [1.981, 0.748, 6.024], [3.386, 3.217, 12.474], [0.721, 1.908, 9.87], [5.418, 9.017, 8.829], [3.834, 3.369, 13.979], [7.337, 3.072, 5.918], [9.196, 7.953, 7.464], [1.437, 8.235, 7.389], [10.376, 9.55, 11.167], [3.22, 8.458, 17.763], [7.368, 1.029, 16.375], [3.162, 0.066, 23.303], [1.41, 6.465, 23.727], [6.158, 8.634, 17.63], [3.166, 9.313, 21.718], [8.435, 2.836, 20.039], [6.663, 9.32, 21.715], [10.162, 0.067, 23.301], [6.663, 6.793, 21.916], [1.182, 1.724, 17.758], [6.662, 0.07, 23.299], [8.788, 5.416, 19.453], [1.776, 1.875, 15.876], [6.662, 1.543, 21.909], [5.729, 0.228, 17.245], [8.414, 7.907, 22.199], [8.413, 4.024, 23.672], [6.662, 5.319, 23.304], [1.414, 2.652, 22.201], [4.914, 4.024, 23.675], [10.067, 3.104, 17.871], [8.47, 1.624, 17.927], [1.212, 6.693, 14.808], [4.903, 0.086, 19.088], [8.224, 8.059, 20.086], [2.54, 3.41, 17.843], [1.386, 2.843, 20.074], [1.413, 4.022, 23.672], [10.163, 6.788, 21.906], [10.062, 0.573, 17.447], [8.416, 6.467, 23.726], [7.393, 0.306, 18.879], [8.414, 2.657, 22.198], [3.163, 6.785, 21.913], [3.435, 6.0, 18.736], [4.912, 7.905, 22.203], [10.152, 4.034, 19.641], [8.413, 9.274, 23.674], [1.411, 9.272, 23.669], [4.727, 2.036, 16.871], [3.163, 1.535, 21.911], [2.134, 8.66, 14.859], [4.887, 8.073, 20.023], [4.911, 6.465, 23.731], [7.106, 4.516, 19.673], [10.164, 1.538, 21.911], [7.084, 3.38, 17.896], [4.923, 3.608, 19.441], [2.884, 4.221, 19.586], [4.912, 2.656, 22.2], [4.936, 6.915, 17.734], [4.505, 10.082, 15.758], [3.261, 9.591, 19.633], [3.162, 5.316, 23.304], [6.662, 4.071, 21.717], [4.912, 1.215, 23.727], [4.914, 9.274, 23.676], [2.993, 3.47, 15.81], [8.412, 1.217, 23.724], [10.16, 9.316, 21.716], [1.854, 2.684, 12.251], [6.702, 9.087, 19.642], [10.164, 4.065, 21.715], [1.413, 1.214, 23.73], [1.634, 8.26, 20.02], [1.706, 7.028, 18.528], [4.41, 7.235, 15.77], [10.162, 5.318, 23.298], [6.367, 5.906, 18.507], [1.414, 7.902, 22.198], [3.165, 4.064, 21.72], [10.27, -0.358, 14.84], [2.158, 0.426, 18.819], [9.579, 3.851, 14.524], [3.424, 9.373, 12.3], [3.468, 8.716, 15.937], [0.873, 7.161, 16.816], [5.338, 3.456, 17.651], [5.654, 6.148, 13.39], [1.728, 4.824, 15.304], [8.666, 7.174, 17.201], [6.187, 0.522, 13.67], [8.082, 6.95, 11.7], [4.69, 4.725, 16.65], [1.151, 5.395, 19.531], [9.899, 6.64, 14.508]]}, "run_times": ["melt and quench of 2 cells with the learned potential PET-MAD, 64 runs (159 atoms): 2,054 to 6,371 s each on 4 vCPUs (AMD EPYC, Intel Xeon).", "r²SCAN relaxation, 125 runs (159 atoms): 105 to 773 s each on 16 vCPUs (AMD EPYC, Intel Xeon).", "HSE06 single point, 4 runs (159 atoms): 440 to 1,208 s each on 16 vCPUs (AMD EPYC, Intel Xeon)."]}